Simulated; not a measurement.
{"series": "A film of a wurtzite-type crystal (0001), 12 cation planes thick, at the polar bulk's lattice, between Al(111) electrodes", "what_changes": "the film", "about": "These values are gathered from the members' own records, and the series may have further members that aren't given here. A pair of members is compared in the methods that have both. The methods disagree on it if two put it in opposite orders, each by more than any stated margin, and it's otherwise too close to tell if one is within that margin. Signs are counted likewise. A percentage is null where the mean size is within the margin. Agreement between methods doesn't show that they're right.", "quantities": [{"quantity": "the electron barrier at the top electrode, with the polarisation pointing towards it, with HSE06's band edges, in eV", "methods_and_checks": ["Each is a shorted, periodic stack at 0 K, relaxed in r²SCAN+rVV10 in VASP from one domain, with interfaces that the learned potential PET-MAD proposed. The other methods are single points on that structure. The electrodes are strained onto the film, by amounts and in cells that can differ between members. An alloy is one ordered arrangement. A stack with an electrode of pure Fe, Co or Ni has collinear spin, and any other has no spin, even if it's magnetic. A barrier is the distance from the Fermi level to the film's band edge, extrapolated to its outermost cations along the straight line of the electrostatic potential at its middle's atoms, whose slope is the field. In a polar (001) fluorite that line is fitted with a tail from each face, which falls to 31% a plane, so its field is the one that the middle would have without the faces' distortions. The values with HSE06's edges are r²SCAN+rVV10's, moved by HSE06's shift of the edge in the film's bulk, so for one bulk their changes are r²SCAN+rVV10's own. These ideal interfaces miss our marks against measured ones, which are rough, oxidised and full of defects. Our 52 barriers with HSE06's edges are a mean of 0.6 eV (28%) off, counting three that we couldn't calculate as wholly wrong, and their changes between electrodes 0.47 eV (94%), with 71% of signs right. In GaN the Fermi level always came out too near the valence band, by up to 1.2 eV. In our own tests, HSE06 in the whole stack differed from its edges alone by a mean of 0.15 eV, and by up to 0.7 (25%). An electrode twice as thick moved two stacks' barriers by up to 0.07 eV (3%), and Quantum ESPRESSO matched VASP's PBEsol barriers to a mean of 0.01 eV (under 1%). Faces of nearly the same energy can have very different barriers, and the search can miss a lower one. Between HfO₂, Hf₀.₅Zr₀.₅O₂ and ZrO₂ on one electrode, beyond the usual shift between those films, 30% of the barriers differed by over 0.25 eV (14% of their mean), and the worst by 2.5 eV, which can reverse the change on switching. So such a difference may come from the face that was found, and not from the film or electrode."], "members": [{"member": "AlN", "note": "Its cell has 58 Å², with an electrode strained by up to 3%. It has doubts on a distorted electrode.", "HSE06's edges on r²SCAN+rVV10's line-up": 2.44}, {"member": "Al₀.₆₇Sc₀.₃₃N", "note": "Its cell has 28 Å², with an electrode strained by up to 1%. It has doubts on a distorted electrode.", "HSE06's edges on r²SCAN+rVV10's line-up": 1.46}]}, {"quantity": "the electron barrier at the top electrode, with the polarisation pointing towards it, in eV", "methods_and_checks": ["Each is a shorted, periodic stack at 0 K, relaxed in r²SCAN+rVV10 in VASP from one domain, with interfaces that the learned potential PET-MAD proposed. The other methods are single points on that structure. The electrodes are strained onto the film, by amounts and in cells that can differ between members. An alloy is one ordered arrangement. A stack with an electrode of pure Fe, Co or Ni has collinear spin, and any other has no spin, even if it's magnetic. A barrier is the distance from the Fermi level to the film's band edge, extrapolated to its outermost cations along the straight line of the electrostatic potential at its middle's atoms, whose slope is the field. In a polar (001) fluorite that line is fitted with a tail from each face, which falls to 31% a plane, so its field is the one that the middle would have without the faces' distortions. These ideal interfaces miss our marks against measured ones, which are rough, oxidised and full of defects. Our 52 barriers with HSE06's edges are a mean of 0.6 eV (28%) off, counting three that we couldn't calculate as wholly wrong, and their changes between electrodes 0.47 eV (94%), with 71% of signs right. In GaN the Fermi level always came out too near the valence band, by up to 1.2 eV. In our own tests, HSE06 in the whole stack differed from its edges alone by a mean of 0.15 eV, and by up to 0.7 (25%). An electrode twice as thick moved two stacks' barriers by up to 0.07 eV (3%), and Quantum ESPRESSO matched VASP's PBEsol barriers to a mean of 0.01 eV (under 1%). Faces of nearly the same energy can have very different barriers, and the search can miss a lower one. Between HfO₂, Hf₀.₅Zr₀.₅O₂ and ZrO₂ on one electrode, beyond the usual shift between those films, 30% of the barriers differed by over 0.25 eV (14% of their mean), and the worst by 2.5 eV, which can reverse the change on switching. So such a difference may come from the face that was found, and not from the film or electrode."], "members": [{"member": "AlN", "note": "Its cell has 58 Å², with an electrode strained by up to 3%. It has doubts on a distorted electrode.", "r²SCAN+rVV10": 2.35, "PBEsol": 1.9, "LDA": 1.97, "RPBE": 2.0, "TASK": 3.13}, {"member": "Al₀.₆₇Sc₀.₃₃N", "note": "Its cell has 28 Å², with an electrode strained by up to 1%. It has doubts on a distorted electrode.", "r²SCAN+rVV10": 1.12, "PBEsol": 0.86, "LDA": 0.79, "RPBE": 0.98, "TASK": 1.48}], "agreement": {"margin": 0.05, "all methods": {"on_each_member's_sign": {"agree": 2, "disagree": 0}, "on_each_pair's_order": {"agree": 1, "disagree": 0}}, "PBEsol against r²SCAN+rVV10": {"on_each_member's_sign": {"agree": 2, "disagree": 0}, "on_each_pair's_order": {"agree": 1, "disagree": 0}, "mean_difference": -0.355, "mean_absolute_difference_as_percent_of_the_mean_size": 20.5, "mean_absolute_difference_in_changes_between_members_as_percent_of_their_mean_size": 15.4}, "LDA against r²SCAN+rVV10": {"on_each_member's_sign": {"agree": 2, "disagree": 0}, "on_each_pair's_order": {"agree": 1, "disagree": 0}, "mean_difference": -0.355, "mean_absolute_difference_as_percent_of_the_mean_size": 20.5, "mean_absolute_difference_in_changes_between_members_as_percent_of_their_mean_size": 4.1}, "RPBE against r²SCAN+rVV10": {"on_each_member's_sign": {"agree": 2, "disagree": 0}, "on_each_pair's_order": {"agree": 1, "disagree": 0}, "mean_difference": -0.245, "mean_absolute_difference_as_percent_of_the_mean_size": 14.1, "mean_absolute_difference_in_changes_between_members_as_percent_of_their_mean_size": 17.1}, "TASK against r²SCAN+rVV10": {"on_each_member's_sign": {"agree": 2, "disagree": 0}, "on_each_pair's_order": {"agree": 1, "disagree": 0}, "mean_difference": 0.57, "mean_absolute_difference_as_percent_of_the_mean_size": 32.9, "mean_absolute_difference_in_changes_between_members_as_percent_of_their_mean_size": 34.1}}}, {"quantity": "the electron barrier at the top electrode, with the polarisation pointing away from it, with HSE06's band edges, in eV", "methods_and_checks": ["Each is a shorted, periodic stack at 0 K, relaxed in r²SCAN+rVV10 in VASP from one domain, with interfaces that the learned potential PET-MAD proposed. The other methods are single points on that structure. The electrodes are strained onto the film, by amounts and in cells that can differ between members. An alloy is one ordered arrangement. A stack with an electrode of pure Fe, Co or Ni has collinear spin, and any other has no spin, even if it's magnetic. A barrier is the distance from the Fermi level to the film's band edge, extrapolated to its outermost cations along the straight line of the electrostatic potential at its middle's atoms, whose slope is the field. In a polar (001) fluorite that line is fitted with a tail from each face, which falls to 31% a plane, so its field is the one that the middle would have without the faces' distortions. The values with HSE06's edges are r²SCAN+rVV10's, moved by HSE06's shift of the edge in the film's bulk, so for one bulk their changes are r²SCAN+rVV10's own. These ideal interfaces miss our marks against measured ones, which are rough, oxidised and full of defects. Our 52 barriers with HSE06's edges are a mean of 0.6 eV (28%) off, counting three that we couldn't calculate as wholly wrong, and their changes between electrodes 0.47 eV (94%), with 71% of signs right. In GaN the Fermi level always came out too near the valence band, by up to 1.2 eV. In our own tests, HSE06 in the whole stack differed from its edges alone by a mean of 0.15 eV, and by up to 0.7 (25%). An electrode twice as thick moved two stacks' barriers by up to 0.07 eV (3%), and Quantum ESPRESSO matched VASP's PBEsol barriers to a mean of 0.01 eV (under 1%). Faces of nearly the same energy can have very different barriers, and the search can miss a lower one. Between HfO₂, Hf₀.₅Zr₀.₅O₂ and ZrO₂ on one electrode, beyond the usual shift between those films, 30% of the barriers differed by over 0.25 eV (14% of their mean), and the worst by 2.5 eV, which can reverse the change on switching. So such a difference may come from the face that was found, and not from the film or electrode."], "members": [{"member": "AlN", "note": "Its cell has 58 Å², with an electrode strained by up to 3%. It has doubts on a distorted electrode.", "HSE06's edges on r²SCAN+rVV10's line-up": 2.33}, {"member": "Al₀.₆₇Sc₀.₃₃N", "note": "Its cell has 28 Å², with an electrode strained by up to 1%. It has doubts on a distorted electrode.", "HSE06's edges on r²SCAN+rVV10's line-up": 1.25}]}, {"quantity": "the electron barrier at the top electrode, with the polarisation pointing away from it, in eV", "methods_and_checks": ["Each is a shorted, periodic stack at 0 K, relaxed in r²SCAN+rVV10 in VASP from one domain, with interfaces that the learned potential PET-MAD proposed. The other methods are single points on that structure. The electrodes are strained onto the film, by amounts and in cells that can differ between members. An alloy is one ordered arrangement. A stack with an electrode of pure Fe, Co or Ni has collinear spin, and any other has no spin, even if it's magnetic. A barrier is the distance from the Fermi level to the film's band edge, extrapolated to its outermost cations along the straight line of the electrostatic potential at its middle's atoms, whose slope is the field. In a polar (001) fluorite that line is fitted with a tail from each face, which falls to 31% a plane, so its field is the one that the middle would have without the faces' distortions. These ideal interfaces miss our marks against measured ones, which are rough, oxidised and full of defects. Our 52 barriers with HSE06's edges are a mean of 0.6 eV (28%) off, counting three that we couldn't calculate as wholly wrong, and their changes between electrodes 0.47 eV (94%), with 71% of signs right. In GaN the Fermi level always came out too near the valence band, by up to 1.2 eV. In our own tests, HSE06 in the whole stack differed from its edges alone by a mean of 0.15 eV, and by up to 0.7 (25%). An electrode twice as thick moved two stacks' barriers by up to 0.07 eV (3%), and Quantum ESPRESSO matched VASP's PBEsol barriers to a mean of 0.01 eV (under 1%). Faces of nearly the same energy can have very different barriers, and the search can miss a lower one. Between HfO₂, Hf₀.₅Zr₀.₅O₂ and ZrO₂ on one electrode, beyond the usual shift between those films, 30% of the barriers differed by over 0.25 eV (14% of their mean), and the worst by 2.5 eV, which can reverse the change on switching. So such a difference may come from the face that was found, and not from the film or electrode."], "members": [{"member": "AlN", "note": "Its cell has 58 Å², with an electrode strained by up to 3%. It has doubts on a distorted electrode.", "r²SCAN+rVV10": 2.23, "PBEsol": 1.8, "LDA": 1.88, "RPBE": 1.9, "TASK": 2.96}, {"member": "Al₀.₆₇Sc₀.₃₃N", "note": "Its cell has 28 Å², with an electrode strained by up to 1%. It has doubts on a distorted electrode.", "r²SCAN+rVV10": 0.91, "PBEsol": 0.69, "LDA": 0.63, "RPBE": 0.8, "TASK": 1.22}], "agreement": {"margin": 0.05, "all methods": {"on_each_member's_sign": {"agree": 2, "disagree": 0}, "on_each_pair's_order": {"agree": 1, "disagree": 0}}, "PBEsol against r²SCAN+rVV10": {"on_each_member's_sign": {"agree": 2, "disagree": 0}, "on_each_pair's_order": {"agree": 1, "disagree": 0}, "mean_difference": -0.325, "mean_absolute_difference_as_percent_of_the_mean_size": 20.7, "mean_absolute_difference_in_changes_between_members_as_percent_of_their_mean_size": 15.9}, "LDA against r²SCAN+rVV10": {"on_each_member's_sign": {"agree": 2, "disagree": 0}, "on_each_pair's_order": {"agree": 1, "disagree": 0}, "mean_difference": -0.315, "mean_absolute_difference_as_percent_of_the_mean_size": 20.1, "mean_absolute_difference_in_changes_between_members_as_percent_of_their_mean_size": 5.3}, "RPBE against r²SCAN+rVV10": {"on_each_member's_sign": {"agree": 2, "disagree": 0}, "on_each_pair's_order": {"agree": 1, "disagree": 0}, "mean_difference": -0.22, "mean_absolute_difference_as_percent_of_the_mean_size": 14.0, "mean_absolute_difference_in_changes_between_members_as_percent_of_their_mean_size": 16.7}, "TASK against r²SCAN+rVV10": {"on_each_member's_sign": {"agree": 2, "disagree": 0}, "on_each_pair's_order": {"agree": 1, "disagree": 0}, "mean_difference": 0.52, "mean_absolute_difference_as_percent_of_the_mean_size": 33.1, "mean_absolute_difference_in_changes_between_members_as_percent_of_their_mean_size": 31.8}}}, {"quantity": "the upward polarisation in the film's middle, as a share of the bulk's at the same strain, after relaxing from the upward state", "methods_and_checks": ["Each is a shorted, periodic stack at 0 K, relaxed in r²SCAN+rVV10 in VASP from one domain, with interfaces that the learned potential PET-MAD proposed. The other methods are single points on that structure. The electrodes are strained onto the film, by amounts and in cells that can differ between members. An alloy is one ordered arrangement. A stack with an electrode of pure Fe, Co or Ni has collinear spin, and any other has no spin, even if it's magnetic. The barriers' changes on switching also miss our mark. Eight are a mean of 0.7 eV (130%) from measured ones, which is worse than guessing no change. SrRuO₃'s screening length on BaTiO₃ is 2.1 and 3.4 times two measured ones. An electrode twice as thick moved two stacks' changes by 0.05 eV (14 and 10%). Faces of nearly the same energy can have very different barriers, and the search can miss a lower one. Between HfO₂, Hf₀.₅Zr₀.₅O₂ and ZrO₂ on one electrode, beyond the usual shift between those films, 30% of the barriers differed by over 0.25 eV (14% of their mean), and the worst by 2.5 eV, which can reverse the change on switching. So such a difference may come from the face that was found, and not from the film or electrode."], "members": [{"member": "AlN", "note": "Its cell has 58 Å², with an electrode strained by up to 3%. It has doubts on a distorted electrode.", "r²SCAN+rVV10": 1.0}, {"member": "Al₀.₆₇Sc₀.₃₃N", "note": "Its cell has 28 Å², with an electrode strained by up to 1%. It has doubts on a distorted electrode.", "r²SCAN+rVV10": 1.01}]}, {"quantity": "the top electrode's electron barrier with the polarisation pointing away from it, less that with it pointing towards it, in eV", "methods_and_checks": ["Each is a shorted, periodic stack at 0 K, relaxed in r²SCAN+rVV10 in VASP from one domain, with interfaces that the learned potential PET-MAD proposed. The other methods are single points on that structure. The electrodes are strained onto the film, by amounts and in cells that can differ between members. An alloy is one ordered arrangement. A stack with an electrode of pure Fe, Co or Ni has collinear spin, and any other has no spin, even if it's magnetic. A barrier is the distance from the Fermi level to the film's band edge, extrapolated to its outermost cations along the straight line of the electrostatic potential at its middle's atoms, whose slope is the field. In a polar (001) fluorite that line is fitted with a tail from each face, which falls to 31% a plane, so its field is the one that the middle would have without the faces' distortions. A cubic electrode on a perovskite starts from one registry in both polarities, and otherwise each polarity has its own lowest interfaces. A change in their bonding can outweigh the imperfect screening, and reverse the sign. The barriers' changes on switching also miss our mark. Eight are a mean of 0.7 eV (130%) from measured ones, which is worse than guessing no change. SrRuO₃'s screening length on BaTiO₃ is 2.1 and 3.4 times two measured ones. An electrode twice as thick moved two stacks' changes by 0.05 eV (14 and 10%). Faces of nearly the same energy can have very different barriers, and the search can miss a lower one. Between HfO₂, Hf₀.₅Zr₀.₅O₂ and ZrO₂ on one electrode, beyond the usual shift between those films, 30% of the barriers differed by over 0.25 eV (14% of their mean), and the worst by 2.5 eV, which can reverse the change on switching. So such a difference may come from the face that was found, and not from the film or electrode."], "members": [{"member": "AlN", "note": "Its cell has 58 Å², with an electrode strained by up to 3%. It has doubts on a distorted electrode.", "r²SCAN+rVV10": -0.11, "PBEsol": -0.1, "LDA": -0.08, "RPBE": -0.1, "TASK": -0.17}, {"member": "Al₀.₆₇Sc₀.₃₃N", "note": "Its cell has 28 Å², with an electrode strained by up to 1%. It has doubts on a distorted electrode.", "r²SCAN+rVV10": -0.21, "PBEsol": -0.17, "LDA": -0.16, "RPBE": -0.18, "TASK": -0.25}], "agreement": {"margin": 0.05, "all methods": {"on_each_member's_sign": {"agree": 2, "disagree": 0}, "on_each_pair's_order": {"agree": 1, "disagree": 0}}, "PBEsol against r²SCAN+rVV10": {"on_each_member's_sign": {"agree": 2, "disagree": 0}, "on_each_pair's_order": {"agree": 1, "disagree": 0}, "mean_difference": 0.025, "mean_absolute_difference_as_percent_of_the_mean_size": 15.6, "mean_absolute_difference_in_changes_between_members_as_percent_of_their_mean_size": 30.0}, "LDA against r²SCAN+rVV10": {"on_each_member's_sign": {"agree": 2, "disagree": 0}, "on_each_pair's_order": {"agree": 1, "disagree": 0}, "mean_difference": 0.04, "mean_absolute_difference_as_percent_of_the_mean_size": 25.0, "mean_absolute_difference_in_changes_between_members_as_percent_of_their_mean_size": 20.0}, "RPBE against r²SCAN+rVV10": {"on_each_member's_sign": {"agree": 2, "disagree": 0}, "on_each_pair's_order": {"agree": 1, "disagree": 0}, "mean_difference": 0.02, "mean_absolute_difference_as_percent_of_the_mean_size": 12.5, "mean_absolute_difference_in_changes_between_members_as_percent_of_their_mean_size": 20.0}, "TASK against r²SCAN+rVV10": {"on_each_member's_sign": {"agree": 2, "disagree": 0}, "on_each_pair's_order": {"agree": 1, "disagree": 0}, "mean_difference": -0.05, "mean_absolute_difference_as_percent_of_the_mean_size": 31.3, "mean_absolute_difference_in_changes_between_members_as_percent_of_their_mean_size": 20.0}}}, {"quantity": "the top electrode's effective screening length, in Å", "methods_and_checks": ["Each is a shorted, periodic stack at 0 K, relaxed in r²SCAN+rVV10 in VASP from one domain, with interfaces that the learned potential PET-MAD proposed. The other methods are single points on that structure. The electrodes are strained onto the film, by amounts and in cells that can differ between members. An alloy is one ordered arrangement. A stack with an electrode of pure Fe, Co or Ni has collinear spin, and any other has no spin, even if it's magnetic. A barrier is the distance from the Fermi level to the film's band edge, extrapolated to its outermost cations along the straight line of the electrostatic potential at its middle's atoms, whose slope is the field. In a polar (001) fluorite that line is fitted with a tail from each face, which falls to 31% a plane, so its field is the one that the middle would have without the faces' distortions. The effective screening length is ε₀ times the barrier's change on switching, over the displacement field's. A cubic electrode on a perovskite starts from one registry in both polarities, and otherwise each polarity has its own lowest interfaces. A change in their bonding can outweigh the imperfect screening, and reverse the sign. The barriers' changes on switching also miss our mark. Eight are a mean of 0.7 eV (130%) from measured ones, which is worse than guessing no change. SrRuO₃'s screening length on BaTiO₃ is 2.1 and 3.4 times two measured ones. An electrode twice as thick moved two stacks' changes by 0.05 eV (14 and 10%). Faces of nearly the same energy can have very different barriers, and the search can miss a lower one. Between HfO₂, Hf₀.₅Zr₀.₅O₂ and ZrO₂ on one electrode, beyond the usual shift between those films, 30% of the barriers differed by over 0.25 eV (14% of their mean), and the worst by 2.5 eV, which can reverse the change on switching. So such a difference may come from the face that was found, and not from the film or electrode."], "members": [{"member": "AlN", "note": "Its cell has 58 Å², with an electrode strained by up to 3%. It has doubts on a distorted electrode.", "r²SCAN+rVV10": -0.004}, {"member": "Al₀.₆₇Sc₀.₃₃N", "note": "Its cell has 28 Å², with an electrode strained by up to 1%. It has doubts on a distorted electrode.", "r²SCAN+rVV10": -0.009}]}, {"quantity": "the field along the polarisation, in MV/cm", "methods_and_checks": ["Each is a shorted, periodic stack at 0 K, relaxed in r²SCAN+rVV10 in VASP from one domain, with interfaces that the learned potential PET-MAD proposed. The other methods are single points on that structure. The electrodes are strained onto the film, by amounts and in cells that can differ between members. An alloy is one ordered arrangement. A stack with an electrode of pure Fe, Co or Ni has collinear spin, and any other has no spin, even if it's magnetic. A barrier is the distance from the Fermi level to the film's band edge, extrapolated to its outermost cations along the straight line of the electrostatic potential at its middle's atoms, whose slope is the field. In a polar (001) fluorite that line is fitted with a tail from each face, which falls to 31% a plane, so its field is the one that the middle would have without the faces' distortions. A cubic electrode on a perovskite starts from one registry in both polarities, and otherwise each polarity has its own lowest interfaces. A change in their bonding can outweigh the imperfect screening, and reverse the sign. The barriers' changes on switching also miss our mark. Eight are a mean of 0.7 eV (130%) from measured ones, which is worse than guessing no change. SrRuO₃'s screening length on BaTiO₃ is 2.1 and 3.4 times two measured ones. An electrode twice as thick moved two stacks' changes by 0.05 eV (14 and 10%). Faces of nearly the same energy can have very different barriers, and the search can miss a lower one. Between HfO₂, Hf₀.₅Zr₀.₅O₂ and ZrO₂ on one electrode, beyond the usual shift between those films, 30% of the barriers differed by over 0.25 eV (14% of their mean), and the worst by 2.5 eV, which can reverse the change on switching. So such a difference may come from the face that was found, and not from the film or electrode."], "members": [{"member": "AlN", "note": "Its cell has 58 Å², with an electrode strained by up to 3%. It has doubts on a distorted electrode.", "r²SCAN+rVV10": 0.41, "PBEsol": 0.35, "LDA": 0.3, "RPBE": 0.36, "TASK": 0.63}, {"member": "Al₀.₆₇Sc₀.₃₃N", "note": "Its cell has 28 Å², with an electrode strained by up to 1%. It has doubts on a distorted electrode.", "r²SCAN+rVV10": 0.77, "PBEsol": 0.62, "LDA": 0.58, "RPBE": 0.67, "TASK": 0.92}], "agreement": {"margin": 0.3, "all methods": {"on_each_member's_sign": {"agree": 1, "disagree": 0, "too_close_to_tell": 1}, "on_each_pair's_order": {"agree": 0, "disagree": 0, "too_close_to_tell": 1}}, "PBEsol against r²SCAN+rVV10": {"on_each_member's_sign": {"agree": 2, "disagree": 0}, "on_each_pair's_order": {"agree": 0, "disagree": 0, "too_close_to_tell": 1}, "mean_difference": -0.105, "mean_absolute_difference_as_percent_of_the_mean_size": 17.8, "mean_absolute_difference_in_changes_between_members_as_percent_of_their_mean_size": 25.0}, "LDA against r²SCAN+rVV10": {"on_each_member's_sign": {"agree": 1, "disagree": 0, "too_close_to_tell": 1}, "on_each_pair's_order": {"agree": 0, "disagree": 0, "too_close_to_tell": 1}, "mean_difference": -0.15, "mean_absolute_difference_as_percent_of_the_mean_size": 25.4, "mean_absolute_difference_in_changes_between_members_as_percent_of_their_mean_size": 22.2}, "RPBE against r²SCAN+rVV10": {"on_each_member's_sign": {"agree": 2, "disagree": 0}, "on_each_pair's_order": {"agree": 1, "disagree": 0}, "mean_difference": -0.075, "mean_absolute_difference_as_percent_of_the_mean_size": 12.7, "mean_absolute_difference_in_changes_between_members_as_percent_of_their_mean_size": 13.9}, "TASK against r²SCAN+rVV10": {"on_each_member's_sign": {"agree": 2, "disagree": 0}, "on_each_pair's_order": {"agree": 0, "disagree": 0, "too_close_to_tell": 1}, "mean_difference": 0.185, "mean_absolute_difference_as_percent_of_the_mean_size": 31.4, "mean_absolute_difference_in_changes_between_members_as_percent_of_their_mean_size": 19.4}}}]}